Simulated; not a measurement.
{"formula": "PuRh3C", "space_group": "Pm-3m", "property": "Bader charges", "method": {"name": "r²SCAN, with Bader's analysis of the density", "program": "our DFT code", "known_error": "In our tests on over 100 crystals, our DFT code's and VASP's mean charges of an element differed by 0.01 e in the median, and by about 0.3 e at most, in perchlorates, where our DFT code's match a calculation with all the electrons."}, "notes": ["A Bader charge is not an oxidation state: in a salt it's usually smaller, and in an alloy it also counts how the atoms share the space.", "Our own script averages the atoms' charges, and gives any maximum of the density on a bond between two like atoms of a non-metal or metalloid to those atoms.", "Electrons between the atoms, as in an electride, count as an atom's unless the density has a maximum there.", "The values leave out spin–orbit coupling.", "The remaining notes are on the crystal's structure and ground state.", "A partly filled 5f shell has several states in r²SCAN, and a calculation can end in one that is up to 0.1 eV per atom above the lowest, with another gap and another ranking of the magnetic orders. In our tests, r²SCAN's volumes for metals with moments on plutonium ran from 6% too small to 10% too large.", "The ground state's moments on plutonium are the spins alone, without the orbital moments that spin–orbit coupling brings. The real moments on plutonium, and their order, may be quite different, and in many such metals they vanish.", "DFT can miss strong correlation in the 5f bands of plutonium, so the real states at the Fermi level may be quite different.", "r²SCAN can give a metal moments that are too large, or that the real one lacks, and can choose the wrong order."], "caution": "The crystal's structure or ground state is in some doubt; see the notes after the results.", "structure": {"cell": {"a": 4.188}, "sites": [["Pu", "1a", 0, 0, 0], ["Rh", "3c", 0, 0.5, 0.5], ["C", "1b", 0.5, 0.5, 0.5]], "relaxed_in": "r²SCAN", "starting_structure": "a calculated one from the Materials Project"}, "values": {"mean_charges_e": {"Pu": 1.4, "Rh": -0.2, "C": -0.8}, "mean_basin_volumes_Å3": {"Pu": 17.9, "Rh": 15.9, "C": 7.9}}, "ground_state": {"method": "r²SCAN", "program": "our DFT code", "energy_above_hull_meV_per_atom": 122, "magnetic_order": "ferromagnetic", "kind_of_order_is_decided_in_this_method": false}, "notes_on_the_results": {"notes": ["The remaining notes are on the crystal's structure and ground state.", "The magnetic order is undecided, since the states that were compared may fill their orbitals differently.", "Spin–orbit coupling takes the ground state's density of states at the Fermi level from 1.50 to 1.00 per eV per atom. So large a change may come from a sharp peak, and is then unreliable."]}, "run_times": {"this_property": ["Our DFT code, r²SCAN single point with Bader charges (5 atoms, 1,372 k-points, spin-polarised): 25 s on 4 vCPUs (AMD EPYC)."]}}